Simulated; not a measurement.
{"formula": "PbWO4", "space_group": "I4_1/a", "property": "the band gap in LAK, TASK, mTASK or HLE17, semilocal stand-ins for a hybrid", "method": {"name": "a meta-GGA made for gaps, starting from the crystal as relaxed in r²SCAN", "program": "VASP 6.6.1", "settings": {"functional": "TASK"}, "run_in": "TASK", "in_general": "Each meta-GGA is self-consistent on the ground state's structure and magnetic order, without spin–orbit coupling. In our tests against measured gaps, mean errors for s–p semiconductors and wide-gap insulators were: TASK +0.1 and −0.5 eV, mTASK +0.4 and +0.5, LAK −0.2 and −2.4, HLE17 −0.3 and −1.7, and r²SCAN −0.6 and −2.5. All were low for oxides with empty d shells, and TASK averaged −0.7 in oxides and fluorides. VASP gives the levels, and our own scripts find the band edges. Any check in GPAW calls Libxc through a wrapper of our own for LAK and HLE17, and makes some of its PAW files afresh.", "caveats": ["With Tl, Pb or Bi, TASK's gaps lay 0.9 eV over the measured ones on average in our 15 tests, partly for want of spin–orbit coupling."]}, "notes": ["With Tl, Pb or Bi, TASK's gaps lay 0.9 eV over the measured ones on average in our 15 tests, partly for want of spin–orbit coupling."], "structure": {"origin_choice": 2, "cell": {"a": 5.482, "c": 12.029}, "sites": [["Pb", "4a", 0, 0.25, 0.125], ["W", "4b", 0, 0.25, 0.625], ["O", "16f", 0.1412, 0.0182, 0.7073]], "relaxed_in": "r²SCAN", "starting_structure": "a measured one from the Crystallography Open Database"}, "values": {"band_gap_in_TASK_in_eV": 4.28, "excess_of_the_least_direct_gap_over_the_band_gap_in_TASK_in_eV": 0.12}, "notes_on_the_results": {"notes": ["Band gap in TASK, by VASP, on the structure that r²SCAN gave: 4.28 eV, indirect, from a point near k = (0.34, 0.4, 0) to a point near k = (0.48, 0.05, 0.01). The least direct gap is 4.40 eV, at a point near k = (0.47, 0.02, 0). Here k is in the reciprocal axes of the conventional cell.", "Band gap in r²SCAN itself, by our DFT code in the ground state: 3.67 eV, indirect, from a point near k = (0.34, 0.4, 0) to a point near k = (0.48, 0.02, 0)."]}, "run_times": {"this_calculation": ["VASP, TASK ground state and band-edge search (12 atoms, 75 k-points): 4.6 min on 16 vCPUs (AMD EPYC)."]}}